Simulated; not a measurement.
{"material": "amorphous Ti₆₈La₃₂ oxide", "family": "amorphous high-κ oxides", "design": {"base": "Ti", "second": "La", "second_percent": 32, "third": null, "third_percent": 0, "fourth": null, "fourth_percent": 0, "nitrogen": 0}, "nominal_atomic_percent": {"La": 11.27, "O": 64.79, "Ti": 23.94}, "method": "One cell of this glass, which learned potentials quenched from the melt and DFT then relaxed. One cell's values scatter about the glass's. Springs kept the hot anions from pairing. So fast a quench leaves more disorder than a real glass has, and the composition may really crystallise or unmix. VASP then calculated the cells in r²SCAN+rVV10 at one k-point, without spin. A cell counts as relaxed if no force is over 0.15 eV/Å. A learned potential proposes how the ions follow a strain or a field, and directions in which it slides are pinned. That can leave one cell's modulus a fifth too high. The moduli are Voigt's averages, an upper bound. Neighbours are counted within 1.32 times the cation's usual distance to its three nearest anions, and their means are over the cations. The mean bond length averages each kind of bond's median. The formation energy is from the elements' crystals and molecules, whose runs had their own cutoff and k-meshes, with no correction. The electrons' responses are plain r²SCAN's. The spectrum is of independent electrons on a finer mesh, with the empty bands raised by HSE06's shift. Tauc's line is fitted where α is 30,000 to 200,000 per cm, and no gap is given where it ends well below the cells' lowest transitions. The index is at 633 nm, from ε∞ in a finite field, with that spectrum's dispersion.", "check_against_measurements": {"summary": "Against measurements on dense films and bulk glasses of oxides and oxynitrides, this method's mean error, and its root-mean-square error in a change, were: density 1% low and 5% (45 cases); Young's modulus 18% low and 21% (29 cases); index 1% high and 3% (34 cases); dielectric constant κ 3% low and 37% (76 cases); Tauc gap 13% low and 23% (31 cases, and 1 with no value). Over amorphous materials of all sorts, they were 1% high and 2% for 50 bond lengths, and 1% high and 13% for 53 coordination numbers. No formation energy or thermal conductivity was compared.", "properties": {"density": {"bar": "met", "least_change_taken_as_resolved": "12%"}, "Young's modulus": {"bar": "missed, with an error in a change of 21% (23% among films), against a bar of 11% and 64% for predicting no change", "least_change_taken_as_resolved": "26%"}, "refractive index": {"bar": "missed, with an error in a change of 4.1% among films, against a bar of 3.5% and 19% for predicting no change", "least_change_taken_as_resolved": "7%"}, "dielectric constant κ": {"bar": "missed, with an error in a change of 37% (45% among films), against a bar of 15% and 90% for predicting no change", "least_change_taken_as_resolved": "57%"}, "Tauc gap": {"bar": "missed, with an error in a change of 23%, against a bar of 9% and 39% for predicting no change", "least_change_taken_as_resolved": "26%"}, "mean bond length": {"bar": "missed, with an error in a change of 2.7% among films, against a bar of 2% and 22% for predicting no change", "least_change_taken_as_resolved": "4%"}, "mean coordination number": {"bar": "missed, with an error in a change of 13% (15% among films), against a bar of 10% and 69% for predicting no change", "least_change_taken_as_resolved": "17%"}}}, "known_limit": "In the comparison with measurements, five of nine films with much La or Zr had a calculated κ of 1.6 to 1.8 times the measured one, though two of LaLuO₃ had a third too little. So a rise in κ that comes from adding either may not be real.", "atoms_in_the_cell": {"La": 10, "O": 63, "Ti": 24}, "density_g_per_cm3": 4.902, "youngs_modulus_gpa": 120.719, "mean_coordination": 6.353, "mean_bond_length_angstrom": 2.162, "formation_energy_ev_per_atom": -3.507, "static_dielectric_constant": 32.071, "refractive_index": 2.297, "tauc_gap_ev": 4.138, "bulk_modulus_gpa": 118.365, "shear_modulus_gpa": 45.382, "electronic_dielectric_constant": 5.009, "hse06_gap_between_levels_at_gamma_ev": 4.168, "failures": [], "structure_from_the_learned_potential": {"cubic_cell_side_angstrom": 10.633, "positions_angstrom": {"La": [[2.672, 3.529, 2.89], [8.38, 1.334, 8.695], [7.068, 7.408, 7.177], [9.743, 4.813, 8.031], [7.398, 5.704, 0.143], [2.456, 6.637, 7.681], [2.133, 2.541, 9.644], [4.861, 0.581, 7.512], [2.245, 7.476, 3.11], [10.063, 8.438, 9.987]], "O": [[8.278, 9.872, 0.405], [4.592, 2.336, 9.484], [3.857, 3.65, 0.875], [7.234, 0.292, 3.012], [4.11, 5.415, 3.553], [0.971, 1.102, 6.059], [0.613, 8.914, 6.316], [7.026, 9.95, 8.472], [6.657, 4.788, 3.327], [0.367, 5.951, 6.449], [1.428, 1.43, 2.926], [2.443, 0.421, 8.454], [8.664, 3.648, 9.78], [3.077, 4.725, 9.073], [1.023, 3.389, 7.706], [9.434, 0.372, 4.676], [3.086, 2.093, 4.801], [4.749, 5.617, 7.271], [5.687, 9.773, 4.545], [7.748, 4.996, 6.618], [0.008, 10.142, 1.325], [0.402, 3.456, 4.918], [5.034, 8.603, 7.054], [9.078, 1.872, 1.903], [9.02, 9.029, 3.128], [1.132, 5.377, 3.227], [6.445, 2.835, 7.747], [10.398, 1.766, 10.001], [8.308, 2.884, 4.457], [5.42, 9.736, 1.257], [0.409, 5.986, 9.843], [9.255, 4.691, 1.539], [5.589, 4.734, 9.725], [5.715, 6.896, 5.007], [2.364, 5.865, 1.139], [0.86, 3.642, 0.861], [5.209, 6.16, 1.181], [3.114, 7.317, 5.409], [3.286, 10.116, 5.88], [10.535, 7.375, 4.268], [6.925, 3.475, 1.252], [2.457, 0.651, 0.416], [9.04, 5.45, 3.959], [8.558, 6.872, 8.906], [5.496, 3.761, 5.457], [4.976, 1.695, 2.178], [8.313, 8.884, 5.701], [4.542, 9.827, 9.554], [7.401, 7.034, 2.331], [4.56, 7.917, 2.755], [9.094, 2.608, 6.842], [3.777, 7.171, 9.936], [1.58, 8.745, 8.839], [1.108, 9.652, 3.795], [10.088, 10.297, 8.329], [6.334, 7.964, 10.357], [10.264, 7.158, 1.469], [3.579, 2.697, 7.315], [3.406, 10.366, 3.19], [2.614, 8.853, 0.982], [6.58, 1.137, 10.437], [7.004, 0.959, 6.065], [2.707, 4.669, 5.704]], "Ti": [[2.092, 3.025, 6.304], [4.456, 8.573, 5.416], [7.507, 10.382, 4.876], [4.918, 3.814, 8.285], [8.87, 10.601, 1.965], [5.268, 10.628, 2.778], [9.877, 2.075, 5.313], [8.044, 3.874, 2.858], [5.671, 6.441, 3.129], [2.809, 9.77, 9.953], [7.19, 3.394, 6.066], [9.735, 2.928, 0.534], [1.673, 10.59, 1.946], [1.009, 10.236, 7.514], [2.345, 0.467, 4.623], [5.529, 2.515, 0.612], [10.224, 9.135, 4.834], [4.479, 5.273, 5.451], [0.069, 5.395, 4.721], [0.569, 5.511, 0.937], [9.107, 7.168, 2.901], [3.85, 5.344, 10.619], [4.73, 7.955, 0.71], [6.498, 9.87, 10.188]]}}, "structure_relaxed_by_dft": {"cubic_cell_side_angstrom": 10.63, "positions_angstrom": {"La": [[2.662, 3.532, 2.877], [8.373, 1.345, 8.69], [7.049, 7.405, 7.179], [9.725, 4.817, 8.023], [7.396, 5.7, 0.147], [2.455, 6.636, 7.71], [2.139, 2.545, 9.639], [4.867, 0.583, 7.525], [2.254, 7.462, 3.108], [10.067, 8.426, 9.96]], "O": [[8.28, 9.841, 0.399], [4.59, 2.329, 9.475], [3.857, 3.643, 0.876], [7.245, 0.239, 3.02], [4.102, 5.432, 3.557], [0.969, 1.11, 6.06], [0.589, 8.915, 6.311], [7.029, 9.941, 8.467], [6.655, 4.797, 3.34], [0.374, 5.958, 6.46], [1.424, 1.419, 2.933], [2.441, 0.424, 8.456], [8.662, 3.647, 9.784], [3.094, 4.723, 9.071], [1.02, 3.402, 7.709], [9.427, 0.363, 4.675], [3.075, 2.109, 4.794], [4.755, 5.616, 7.272], [5.665, 9.802, 4.579], [7.739, 5.003, 6.597], [0.016, 10.128, 1.306], [0.401, 3.456, 4.922], [5.005, 8.591, 7.081], [9.067, 1.854, 1.898], [9.058, 9.004, 3.107], [1.133, 5.361, 3.219], [6.441, 2.854, 7.744], [10.392, 1.756, 10.0], [8.295, 2.875, 4.449], [5.421, 9.733, 1.25], [0.434, 5.98, 9.808], [9.253, 4.691, 1.539], [5.584, 4.725, 9.726], [5.698, 6.907, 5.011], [2.369, 5.859, 1.137], [0.858, 3.637, 0.852], [5.2, 6.162, 1.195], [3.103, 7.326, 5.411], [3.269, 10.13, 5.891], [10.538, 7.36, 4.265], [6.912, 3.472, 1.263], [2.465, 0.652, 0.42], [9.05, 5.439, 3.956], [8.552, 6.869, 8.909], [5.482, 3.773, 5.453], [4.994, 1.676, 2.175], [8.286, 8.872, 5.678], [4.545, 9.822, 9.556], [7.4, 7.032, 2.338], [4.576, 7.939, 2.75], [9.089, 2.617, 6.833], [3.768, 7.163, 9.934], [1.585, 8.74, 8.826], [1.115, 9.635, 3.785], [10.088, 10.297, 8.331], [6.324, 7.957, 10.352], [10.267, 7.146, 1.449], [3.574, 2.696, 7.311], [3.41, 10.371, 3.198], [2.624, 8.856, 0.989], [6.59, 1.133, 10.421], [7.005, 0.975, 6.09], [2.692, 4.684, 5.708]], "Ti": [[2.084, 3.034, 6.304], [4.432, 8.593, 5.439], [7.493, 10.386, 4.898], [4.905, 3.823, 8.269], [8.884, 10.58, 1.951], [5.281, 10.609, 2.787], [9.874, 2.072, 5.311], [8.041, 3.878, 2.861], [5.679, 6.448, 3.138], [2.809, 9.777, 9.942], [7.175, 3.396, 6.057], [9.735, 2.918, 0.535], [1.681, 10.576, 1.938], [1.008, 10.226, 7.508], [2.342, 0.481, 4.607], [5.524, 2.508, 0.61], [10.225, 9.132, 4.812], [4.463, 5.284, 5.446], [0.084, 5.401, 4.73], [0.58, 5.512, 0.911], [9.118, 7.144, 2.893], [3.865, 5.346, 10.622], [4.724, 7.965, 0.71], [6.507, 9.863, 10.185]]}}, "run_times": ["melt and quench on the learned potential PET-MAD-S 1.6 (with VASP's single points, to correct its pressure), 6 runs (97 to 102 atoms): 6,813 to 9,211 s each on 4 vCPUs (AMD EPYC).", "r²SCAN+rVV10 relaxation in VASP, 6 runs (97 to 102 atoms): 505 to 2,739 s each on 16 vCPUs (AMD EPYC).", "r²SCAN response to a field in VASP, 4 runs (97 to 102 atoms): 2,277 to 3,523 s each on 16 vCPUs (AMD EPYC).", "r²SCAN+rVV10 force constants in VASP, 4 runs (97 to 102 atoms): 957 to 1,556 s each on 16 vCPUs (AMD EPYC, Intel Xeon).", "r²SCAN+rVV10 elastic constants in VASP, 6 runs (97 to 102 atoms): 1,288 to 3,005 s each on 16 vCPUs (AMD EPYC, Intel Xeon).", "HSE06 levels in VASP, 4 runs (97 to 102 atoms): 398 to 640 s each on 16 vCPUs (AMD EPYC).", "r²SCAN optical spectrum in VASP, 4 runs (97 to 102 atoms): 804 to 2,022 s each on 16 vCPUs (AMD EPYC, Intel Xeon)."]}